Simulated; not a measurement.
{"formula": "Ba2AlCr2F11", "space_group": "P3_2", "property": "relaxed structure and formation energy", "method": {"name": "r²SCAN+U (U = 1 eV on Cr)", "program": "dft", "known_error": "On oxides and halides with a U in our tests, it missed measured formation enthalpies by 0.03 eV per atom and volumes by 1% on average. Its competing phases and elements may have used any of our builds. Put on one zero, their energies agreed within 0.13 meV per atom in nine of ten, but about one magnetic run in fifty ended in another state."}, "notes": ["A learned potential took the relaxation's first steps, and DFT finished it. No distortion of lower symmetry was looked for, except any that an order of spins or orbitals brings, so the crystal may be unstable against one.", "The hull is built from a list of measured and predicted phases of these elements, in the same method. Most of those were relaxed by a learned potential and then loosely by DFT, which in a few left the potential's cell as it was.", "The energies of the metals with a U, and of O₂, F₂ and Cl₂, each have a shift that is fitted to measured formation enthalpies.", "In our tests on fluorides of Cr and Co, the method favoured the metal's higher valence by about 0.2 eV per metal atom, which bears on the energy above the hull.", "A label such as Ba1 counts that element's sites, in the structure's order.", "The formation energy is relative to bcc Ba, fcc Al, Cr's fitted energy and F₂'s fitted energy.", "Our list of phases has no other structure of this formula, so none was compared.", "The relaxed crystal is itself among the listed phases, one from the Materials Project.", "In our tests on five chlorides and bromides, the gap in r²SCAN with a U was up to 1.5 eV too narrow. We have tested no fluoride, whose gap may be several eV too narrow.", "r²SCAN+U can choose the wrong magnetic order, or give one to a crystal that really has none."], "caution": "Some of these results are doubtful; see the notes after them.", "structure": {"cell": {"a": 7.38, "c": 14.278}, "sites": [["Ba", "3a", 0.0111, 0.1457, 0], ["Ba", "3a", 0.1573, 0.5071, 0.5338], ["Al", "3a", 0.4948, 0.1759, 0.1281], ["Cr", "3a", 0.0282, 0.6908, 0.1073], ["Cr", "3a", 0.4298, 0.1146, 0.6058], ["F", "3a", 0.0189, 0.6113, 0.2415], ["F", "3a", 0.0761, 0.4299, 0.8513], ["F", "3a", 0.1419, 0.0453, 0.8159], ["F", "3a", 0.1605, 0.3673, 0.3128], ["F", "3a", 0.1715, 0.5376, 0.0713], ["F", "3a", 0.2551, 0.2419, 0.6397], ["F", "3a", 0.2853, 0.2288, 0.1572], ["F", "3a", 0.3658, 0.0643, 0.0203], ["F", "3a", 0.4259, 0.2861, 0.4419], ["F", "3a", 0.556, 0.1952, 0.754], ["F", "3a", 0.6019, 0.2788, 0.245]], "relaxed_in": "r²SCAN+U (U = 1 eV on Cr)", "before_relaxation": {"source": "a calculated one from the Materials Project", "space_group": "P3_2", "cell": {"a": 7.488, "c": 14.411}, "sites": [["Ba", "3a", 0.0125, 0.1445, 0], ["Ba", "3a", 0.1587, 0.5073, 0.532], ["Al", "3a", 0.4952, 0.1734, 0.1286], ["Cr", "3a", 0.0274, 0.6891, 0.109], ["Cr", "3a", 0.4282, 0.1201, 0.6065], ["F", "3a", 0.0132, 0.6076, 0.2453], ["F", "3a", 0.0826, 0.4272, 0.8494], ["F", "3a", 0.1376, 0.0433, 0.8186], ["F", "3a", 0.1617, 0.367, 0.314], ["F", "3a", 0.1695, 0.5321, 0.0711], ["F", "3a", 0.2478, 0.2437, 0.6395], ["F", "3a", 0.2876, 0.2327, 0.1536], ["F", "3a", 0.3747, 0.0669, 0.0186], ["F", "3a", 0.418, 0.286, 0.4478], ["F", "3a", 0.5554, 0.2088, 0.7574], ["F", "3a", 0.5893, 0.2659, 0.2488]]}}, "values": {"formation_energy_eV_per_atom": -3.592, "energy_above_hull_meV_per_atom": 31, "band_gap_eV": 2.83, "gap_is_direct": false, "least_direct_gap_eV": 2.85, "density_g_per_cm3": 4.55, "volume_Å3_per_atom": 14.03, "magnetic_order": "ferrimagnetic", "kind_of_order_is_decided_in_this_method": true, "net_moment_μB_per_formula_unit": 0.0, "dimensions_of_bonding": 3, "is_polar": true, "nearest_neighbours_Å": {"Al–F": 1.78, "Cr–F": 1.95, "Ba–F": 2.67}, "neighbours": {"Ba1": "12 F at 2.67 to 3.27 Å", "Ba2": "13 F (8 at 2.69 to 2.84 and 5 at 3.28 to 3.51 Å) [1 more F at 4.08 Å]", "Al": "6 F at 1.78 to 1.84 Å [AlF₆ octahedron, angles 86 to 97°]", "Cr1": "6 F (4 at 1.96 to 2.01 and 2 at 2.41 to 2.53 Å) [1 more F at 2.91 Å]", "Cr2": "6 F (4 at 1.95 to 2.01, 1 at 2.27 and 1 at 2.67 Å)", "F1": "2 Cr at 1.95 and 1.99 Å (118° apart) and 1 Ba at 2.80 Å", "F2": "1 Al at 1.80 Å, 1 Cr at 2.41 Å and 2 Ba at 2.69 and 2.85 Å", "F3": "1 Cr at 1.97 Å and 3 Ba (1 at 2.72, 1 at 2.83 and 1 at 3.02 Å)", "F4": "1 Cr at 1.96 Å and 3 Ba (1 at 2.72, 1 at 2.80 and 1 at 3.32 Å)", "F5": "1 Cr at 1.96 Å and 2 Ba at 2.72 and 2.78 Å", "F6": "2 Cr at 2.00 and 2.01 Å (110° apart) and 2 Ba at 2.84 and 2.90 Å", "F7": "1 Al at 1.82 Å and 3 Ba (1 at 2.76, 1 at 2.88 and 1 at 2.95 Å)", "F8": "1 Al at 1.78 Å and 2 Ba at 2.70 and 2.98 Å", "F9": "1 Al at 1.79 Å, 1 Cr at 2.67 Å and 1 Ba at 2.67 Å", "F10": "1 Al at 1.81 Å, 2 Cr at 2.27 and 2.53 Å and 1 Ba at 2.78 Å", "F11": "1 Al at 1.84 Å, 1 Cr at 2.01 Å (Al–F–Cr 116°) and 2 Ba at 3.27 and 3.28 Å"}, "shortest_distances_of_other_pairs_Å": {"Al–Cr": 3.26, "Cr–Cr": 3.27, "Ba–Al": 3.66, "Ba–Cr": 3.75}, "lowest_mixture_of_other_formulas": [{"formula": "BaCrF5", "space_group": "P2_12_12_1", "share_of_atoms": 0.583, "formation_energy_eV_per_atom": -3.615, "structure_is_from": "the Materials Project"}, {"formula": "BaAlF5", "space_group": "P2_12_12_1", "share_of_atoms": 0.292, "formation_energy_eV_per_atom": -4.084, "structure_is_from": "the Materials Project"}, {"formula": "AlF3", "space_group": "R-3c", "share_of_atoms": 0.083, "formation_energy_eV_per_atom": -3.886, "structure_is_from": "the Materials Project"}, {"formula": "Cr", "share_of_atoms": 0.042}], "energy_above_that_mixture_meV_per_atom": 31}, "notes_on_the_results": {"notes": ["Through its 12 F, Ba1 shares faces with 4 Ba, 1 Al and 1 Cr, edges with 3 Ba, 1 Al and 2 Cr, and corners with 1 Al and 4 Cr. Through its 13 F, Ba2 shares faces with 4 Ba, 1 Al and 1 Cr, edges with 3 Ba, 1 Al and 5 Cr, and corners with 1 Al and 1 Cr. Through its 6 F, Al shares faces with 2 Ba, edges with 2 Ba and 1 Cr, and corners with 2 Ba and 3 Cr. Through its 6 F, Cr1 shares faces with 2 Ba, edges with 3 Ba and 1 Cr, and corners with 1 Ba, 2 Al and 1 Cr (Cr–F–Cr 118°). Through its 6 F, Cr2 shares edges with 4 Ba, 1 Al and 1 Cr, and corners with 4 Ba, 1 Al and 1 Cr (Cr–F–Cr 118°).", "The lowest calculated mixture of competing phases rests on the fitted energy of Cr, with which that metal's compounds are usually off by 0.1 eV for each of its atoms, and seldom by over 0.3. Alloys and other metal-rich compounds of Cr are left out in r²SCAN+U, and one of them might lower the mixture.", "Its opposed Cr moments are equal, as in an antiferromagnet, and it counts as ferrimagnetic only because no symmetry relates their sites.", "Occupations of the d shells' natural orbitals, out of 1 for each spin, with U = 1 eV on Cr: Cr1, majority 0.99 × 2, 0.98, 0.95, 0.18 and minority 0.14, 0.06 × 2, 0.04 × 2; Cr2, majority 0.99 × 2, 0.98, 0.94, 0.18 and minority 0.14, 0.06 × 2, 0.04 × 2.", "The electrons with a U may settle in several states, and this is the lowest that a search found in this cell.", "The band gap runs from the top of the valence bands at M in the spin of the negative moments to the bottom of the conduction bands at a point near k = (0.33, 0.33, 0.13) in the other. At their nearest, the two edges' k-points lie 0.29 Å⁻¹ apart. The least direct gap within one spin lies at a point near k = (0.28, 0.31, 0.11). Here k is in the reciprocal axes of the conventional cell."]}, "run_times": {"relaxation_and_ground_state": ["The learned potential PET-OMat, first guess at the structure, which DFT may not use (48 atoms): 14 s on 4 vCPUs (Intel Xeon).", "r²SCAN+U single point, 8 runs (spin-polarised): from 49 s (48 atoms, 18 k-points) to 4.1 min (48 atoms, 72 k-points) on 4 vCPUs, summing to 15 min.", "r²SCAN+U single point (96 atoms, 16 k-points, spin-polarised, light settings): 86 s on 16 vCPUs (AMD EPYC).", "r²SCAN+U single point (96 atoms, 16 k-points, spin-polarised, light settings): 5 s on one H100 GPU.", "r²SCAN+U search for the lowest filling of the orbitals, 2 runs (48 atoms, 4 k-points, spin-polarised, light settings): 60 to 66 s each on 4 vCPUs (Intel Xeon).", "r²SCAN+U relaxation (48 atoms, 18 k-points, spin-polarised, 7 steps): 55 s on 16 vCPUs (AMD EPYC).", "r²SCAN+U single point, 16 runs (spin-polarised): from 23 s (48 atoms, 18 k-points, light settings) to 5.0 min (96 atoms, 36 k-points) on 16 vCPUs, summing to 15 min.", "r²SCAN+U single point, 2 runs (48 atoms, 9 k-points, spin-polarised, light settings): 19 to 37 s each on 4 vCPUs.", "r²SCAN+U single point with band energies, 2 runs (48 atoms, 72 k-points, spin-polarised): 75 s (bands at 22 k-points) and 93 s (bands at 16 k-points) on 16 vCPUs (AMD EPYC).", "r²SCAN+U single point with band energies (48 atoms, 72 k-points, bands at 15 k-points, spin-polarised): 6 s on one H100 GPU.", "Together these used 6.7 vCPU-hours and 11 s of an H100."]}}